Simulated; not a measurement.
{"formula": "Fr2In3", "space_group": "I4/mmm", "property": "electric field gradients and quadrupole couplings", "method": {"name": "r²SCAN", "program": "dft", "known_error": "These runs use's own PAW data, which differ from the ground state's."}, "notes": ["The gradients are for atoms at rest. Vzz is the tensor's principal value of largest size. A coupling is the size of eQVzz/h, for the isotope's tabulated quadrupole moment Q (Stone, IAEA, INDC(NDS)-0833, 2021). A site's number counts its element's sites in the structure's order.", "Spin–orbit coupling is left out, which can move the gradients at and beside In. In our tests it moved some heavy elements' by next to nothing, and Bi's in Bi₂Se₃ by over half.", "We haven't compared a gradient at Fr1 and Fr2 with measurement, so the known error doesn't cover it.", "The remaining notes are on the crystal's structure and ground state.", "Nearly all the compounds of Fr from which the hull is built are copies of like elements' compounds, so a missing competing phase is likelier than usual."], "caution": "The crystal's structure or ground state is in some doubt; see the notes after the results.", "structure": {"cell": {"a": 7.004, "c": 17.228}, "sites": [["Fr", "4d", 0, 0.5, 0.25], ["Fr", "4e", 0, 0, 0.3873], ["In", "4e", 0, 0, 0.1357], ["In", "8i", 0.2946, 0, 0]], "relaxed_in": "r²SCAN", "starting_structure": "a guess, made by putting other elements into another crystal's structure, with its cell estimated from like compounds, by learned potentials and a fit to DFT's volumes"}, "values": {"sites": {"Fr1": {"Vzz_1e21_V_per_m2": -6.06, "asymmetry": 0.0}, "Fr2": {"Vzz_1e21_V_per_m2": 7.55, "asymmetry": 0.0}, "In1": {"Vzz_1e21_V_per_m2": -11.0, "asymmetry": 0.0, "Vzz_axis": "along c", "isotope": "115In", "quadrupole_coupling_size_MHz": 205, "highest_NQR_line_MHz": 34.1}, "In2": {"Vzz_1e21_V_per_m2": -3.42, "asymmetry": 0.35, "Vzz_axis": "at right angles to c (towards a neighbouring In)", "isotope": "115In", "quadrupole_coupling_size_MHz": 63.9, "highest_NQR_line_MHz": 10.5}}}, "ground_state": {"method": "r²SCAN", "program": "dft", "energy_above_hull_meV_per_atom": 0, "magnetic_order": "none"}, "notes_on_the_results": {"notes": ["By Löwdin's projections in the DFT code, In1's p orbital along the axis of Vzz holds 0.92 electrons, and the two across it 0.68 each on average; In2's p orbital along the axis of Vzz holds 0.75 electrons, and the two across it 0.75 each on average. These counts move charge from anions to cations, so they compare only between sites with like neighbours, and to about 0.03 electron. In our tests such counts followed large changes of a gradient, but not always those of about 10%.", "At Fr1 and Fr2, a coarser mesh of k-points may change the gradient by up to a quarter, or by 0.04 × 10²¹ V/m² where it is small.", "The remaining notes are on the crystal's structure and ground state.", "The ground state's bands, in r²SCAN, touch or overlap only slightly, and that functional can close a real gap."]}, "run_times": {"this_property": ["r²SCAN single point with electric field gradients (10 atoms, 972 k-points): 71 s on 4 vCPUs (Intel Xeon).", "r²SCAN single point with electric field gradients on a coarser k-mesh as a check (10 atoms, 512 k-points): 30 s on 4 vCPUs (Intel Xeon).", "r²SCAN single point (10 atoms, 147 k-points): 40 s on 4 vCPUs (Intel Xeon).", "Together these used 9.4 vCPU-minutes."]}}